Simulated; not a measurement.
{"formula": "C13H14MnNO3", "space_group": "C2", "property": "band gap", "method": {"name": "HSE06, without phonons or spin–orbit coupling, but for the values that name the coupling", "program": "dft", "known_error": "In our tests on crystals of molecules or rare-gas atoms, HSE06's gap was 2 to 4.6 eV narrower than our G₀W₀'s and 3.8 narrower than one measured band gap, though 0.3 above one edge of absorption."}, "notes": ["Coordinates of k are in the reciprocal axes of the conventional cell."], "structure": {"cell": {"a": 13.1, "b": 7.367, "c": 12.888, "beta": 111.41}, "sites": [["N", "4c", 0.1044, 0.0019, 0.3379], ["H", "4c", 0.0271, 0.5534, 0.1459], ["H", "4c", 0.0203, 0.3245, 0.3768], ["H", "4c", 0.0682, 0.7916, 0.5935], ["H", "4c", 0.0742, 0.2335, 0.239], ["H", "4c", 0.0957, 0.0349, 0.1755], ["H", "4c", 0.0942, 0.1301, 0.9095], ["H", "4c", 0.1131, 0.0573, 0.6819], ["H", "4c", 0.1105, 0.3296, 0.5187], ["H", "4c", 0.1624, 0.3602, 0.4108], ["H", "4c", 0.1694, 0.781, 0.2818], ["H", "4c", 0.1709, 0.7635, 0.4193], ["H", "4c", 0.1711, 0.4207, 0.8753], ["H", "4c", 0.2206, 0.1291, 0.8104], ["H", "4c", 0.2277, 0.5681, 0.7118], ["Mn", "4c", 0.1344, 0.7995, 0.8349], ["C", "4c", 0.0167, 0.7045, 0.2919], ["C", "4c", 0.0181, 0.5846, 0.801], ["C", "4c", 0.0555, 0.0885, 0.2298], ["C", "4c", 0.0671, 0.0681, 0.8274], ["C", "4c", 0.0671, 0.709, 0.6624], ["C", "4c", 0.1017, 0.2873, 0.435], ["C", "4c", 0.1222, 0.8068, 0.3349], ["C", "4c", 0.1215, 0.0855, 0.4371], ["C", "4c", 0.1231, 0.5148, 0.8127], ["C", "4c", 0.1297, 0.8132, 0.9686], ["C", "4c", 0.1412, 0.0649, 0.772], ["C", "4c", 0.1527, 0.5921, 0.7263], ["C", "4c", 0.2235, 0.3315, 0.1064], ["O", "4c", 0.1274, 0.8157, 0.0579], ["O", "4c", 0.1292, 0.3524, 0.0663], ["O", "4c", 0.1549, 0.0006, 0.5257]], "relaxed_in": "r²SCAN+rVV10", "starting_structure": "a measured one from the Crystallography Open Database"}, "values": {"band_gap_eV": 5.07, "gap_type": "indirect, but nearly direct", "valence_top_at": "Γ", "conduction_bottom_at": "zone-boundary point k = (1, 0, −0.5)", "least_direct_gap_eV": 5.09, "least_direct_gap_at": "zone-boundary point k = (1, 0, −0.5)", "band_gap_with_spin_orbit_eV": 5.07}, "ground_state": {"method": "r²SCAN+rVV10", "program": "dft", "energy_above_hull_meV_per_atom": 229, "band_gap_eV": 3.6, "magnetic_order": "none"}, "notes_on_the_results": {"notes": ["Spin–orbit coupling doesn't change the gap in r²SCAN on this structure, and so is taken not to change HSE06's."]}, "run_times": {"this_property": ["HSE06 single point with band energies (64 atoms, 15 k-points, bands at 5 k-points): 57 s on 16 vCPUs (Intel Xeon).", "r²SCAN single point, 2 runs (64 atoms): 12 s (18 k-points) and 49 s (64 k-points) on 16 vCPUs (Intel Xeon).", "r²SCAN single point with band energies, 2 runs (64 atoms, 18 k-points): 26 s (bands at 21 k-points) and 33 s (bands at 55 k-points) on 16 vCPUs (Intel Xeon).", "r²SCAN+SOC single point with band energies (64 atoms, 18 k-points, with a search for the band edges over many further k-points): 3.4 min on 16 vCPUs (Intel Xeon).", "Together these used 1.7 vCPU-hours.", "Of these, the runs added for a study of the band edges with spin–orbit coupling (methods run: r²SCAN, r²SCAN+SOC) used 87 vCPU-minutes.", "A calculation may also rest on runs that weren't added for it."]}}